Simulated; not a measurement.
{"formula": "FeSbO4", "space_group": "Cmmm", "property": "magnetic ordering temperature, exchange couplings and magnons", "method": {"name": "r²SCAN linear response, with a classical Monte Carlo", "program": "The DFT code and UppASD 6.0.2"}, "notes": ["These values belong to the calculated collinear order, which may well not be the real one, and another order would have others.", "The spins are turned slightly, with all the electrons free to relax, and the energy is mapped on E = −Σ J e·e over pairs of unit vectors, so a positive J favours parallel spins.", "The response leaves out the U with which the crystal was relaxed.", "The model leaves out anisotropy, which can hold a collinear order against a small gain.", "The Curie–Weiss temperature is much rougher than an ordering temperature, and can have the wrong sign where couplings compete.", "A coupling's neighbours are the number of such pairs that an atom of its first site has, on average.", "With the same couplings, quantum spins S would have mean-field and Curie–Weiss temperatures (S + 1)/S times as large as these classical ones.", "The values leave out spin–orbit coupling.", "The remaining notes are on the crystal's structure and ground state.", "In our tests on oxides, the gap in r²SCAN with a U missed measured ones by 0.5 eV on average, and was about as often too wide as too narrow.", "r²SCAN+U can choose the wrong magnetic order, or give one to a crystal that really has none."], "caution": "Some of these results are doubtful; see the notes after them.", "values": {"neel_temperature_K": null, "mean_field_temperature_K": null, "curie_weiss_temperature_K": -214, "model_keeps_the_order": false, "magnon_bandwidth_meV": null, "mean_spins_with_what_they_induce_μB": {"Fe": 4.94}, "chief_couplings": [{"pair": "Fe–Fe", "distance_Å": 3.09, "neighbours": 2, "spins": "opposed", "J_meV": -12.2}, {"pair": "Fe–Fe", "distance_Å": 4.65, "neighbours": 4, "spins": "half opposed", "J_meV": -0.8}, {"pair": "Fe–Fe", "distance_Å": 5.58, "neighbours": 8, "spins": "half opposed", "J_meV": -2.1}, {"pair": "Fe–Fe", "distance_Å": 6.18, "neighbours": 2, "spins": "parallel", "J_meV": -0.5}, {"pair": "Fe–Fe", "distance_Å": 6.69, "neighbours": 2, "spins": "opposed", "J_meV": -5.1}]}, "structure": {"cell": {"a": 6.452, "b": 6.693, "c": 3.091}, "sites": [["Fe", "2a", 0, 0, 0], ["Sb", "2c", 0.5, 0, 0.5], ["O", "4h", 0.1968, 0, 0.5], ["O", "4i", 0, 0.3075, 0]], "relaxed_in": "r²SCAN+U (U = 2.5 eV on Fe)", "starting_structure": "a calculated one from the Materials Project"}, "ground_state": {"method": "r²SCAN+U", "program": "dft", "energy_above_hull_meV_per_atom": 0, "magnetic_order": "antiferromagnetic"}, "notes_on_the_results": {"notes": ["In this calculation it is an insulator.", "All of one atom's couplings add up to: Fe +35.0 meV. In such a sum each counts as positive where it favours this order. The model fades them out between 7 and 14 Å, and each sum is of the faded ones, though the chief couplings are given whole. In the model, parallel spins lie 45 meV per spin above this order, with the structure held.", "Cooled in UppASD, the model ends in a spiral or canted state, 0.36 meV per spin below this order. That gain is 2.0% of the cooled state's energy. In that state the Fe–Fe pairs at 5.58 Å that are parallel in this order have a mean cosine of −0.31, and the Fe–Fe pairs at 5.58 Å that are opposed in this order have a mean cosine of −0.31.", "In a classical Monte Carlo (UppASD) the cooled state orders at 65 K, against 138 K in mean field. Since that state isn't the collinear order that was calculated, neither of its temperatures is given as a value. Couplings from small turns may not hold so far from the calculated order, so they suggest only that turning some spins would lower it.", "The response is on a k-mesh of 180 points, with a smearing of 0.05 eV.", "For Cr, Mn, Fe and Ni, r²SCAN's couplings are usually too strong (judging by Alaei et al., arXiv:2504.15764). Classical spins order too low, which partly hides that in the temperature."]}, "run_times": {"this_property": ["r²SCAN single point (12 atoms, 120 k-points, spin-polarised, light settings): 10 s on 4 vCPUs (AMD EPYC).", "r²SCAN single point with exchange couplings (12 atoms, 180 k-points, spin-polarised): 68 s on 16 vCPUs (Intel Xeon).", "UppASD, classical Heisenberg Monte Carlo temperature scan with the model's ground state (2 spins and 168 couplings per cell, supercells of some thousands of spins): 5.5 min on 2 vCPUs (AMD EPYC).", "Together these used 30 vCPU-minutes."]}}